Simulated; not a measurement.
{"formula": "Sr2CaSn8", "space_group": "C2/m", "property": "electric field gradients and quadrupole couplings", "method": {"name": "r²SCAN", "program": "dft", "known_error": "In our tests on 74 crystals, 83 quadrupole couplings of various elements lay typically 10% from the measured ones, and within 25% four times in five, though small ones can be far off."}, "notes": ["The gradients are for atoms at rest. Vzz is the tensor's principal value of largest size. A coupling is the size of eQVzz/h, for the isotope's tabulated quadrupole moment Q (Stone, IAEA, INDC(NDS)-0833, 2021). A site's number counts its element's sites in the structure's order.", "Spin–orbit coupling is left out, which can move the gradients at and beside Sn. In our tests it moved some heavy elements' by next to nothing, and Bi's in Bi₂Se₃ by over half.", "The remaining notes are on the crystal's structure and ground state.", "r²SCAN puts grey tin, the reference for Sn, about 0.1 eV per atom too far below white tin, the metal (against the real difference in Mehl et al., arXiv:2010.07168). So a metal's formation energy can be about 0.1 eV too high for each Sn atom, as our fit to measured intermetallics also finds, with a wide scatter. That changes its energy above the hull only where elemental Sn is a competing phase."], "caution": "Some of these results are doubtful; see the notes after them.", "structure": {"cell": {"a": 17.251, "b": 6.391, "c": 6.312, "beta": 99.4}, "sites": [["Sr", "4i", 0.3282, 0, 0.1709], ["Ca", "2a", 0, 0, 0], ["Sn", "4i", 0.0869, 0, 0.5978], ["Sn", "4i", 0.4784, 0, 0.7512], ["Sn", "8j", 0.1694, 0.2556, 0.3173]], "relaxed_in": "r²SCAN", "starting_structure": "a calculated one from the Alexandria database"}, "values": {"sites": {"Sr": {"Vzz_1e21_V_per_m2": -2.07, "asymmetry": 0.2, "isotope": "87Sr", "quadrupole_coupling_size_MHz": 15.2, "highest_NQR_line_MHz": 2.53}, "Ca": {"Vzz_1e21_V_per_m2": 1.25, "asymmetry": 0.88, "Vzz_axis": "at 89° to its shortest bond (to Sn)", "isotope": "43Ca", "quadrupole_coupling_size_MHz": 1.23, "highest_NQR_line_MHz": 0.242}, "Sn1": {"Vzz_1e21_V_per_m2": -7.6, "asymmetry": 0.51}, "Sn2": {"Vzz_1e21_V_per_m2": 9.62, "asymmetry": 0.87}, "Sn3": {"Vzz_1e21_V_per_m2": -15.3, "asymmetry": 0.52}}}, "ground_state": {"method": "r²SCAN", "program": "dft", "energy_above_hull_meV_per_atom": 117, "magnetic_order": "none"}, "notes_on_the_results": {"notes": ["At Sr, Sn1, Sn2 and Sn3, a coarser mesh of k-points may change the gradient by up to a quarter, or by 0.04 × 10²¹ V/m² where it is small.", "Where the asymmetry is near 1, Vzz's sign and axis say little."]}, "run_times": {"this_property": ["r²SCAN single point with electric field gradients, 2 runs (11 atoms): 19 s (324 k-points) and 39 s (576 k-points) on 16 vCPUs (Intel Xeon)."]}}